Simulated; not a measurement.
{"formula": "PdP2S6", "space_group": "C2", "property": "large polarons", "method": {"name": "r²SCAN+rVV10, by Fröhlich's model and Feynman's solution of it, from the band masses, the Born charges and the vibrations at Γ, with the response to a field in r²SCAN", "program": "dft", "known_error": "In our tests on six simple semiconductors and halides, the electrons' coupling lay within 20% of the value that follows from measurements in five (listed by Devreese, arXiv:cond-mat/0004497) and was half of it in CuCl (whose measured phonon we took from memory), and holes, edges of d or f bands and compounds of Pb, Bi or Po weren't tested."}, "notes": ["Masses are in electron masses, at the polar phonons' energy from each band edge, and α is the Fröhlich coupling. The model leaves out short-range forces, which can trap a carrier whatever its α.", "Here k is in the reciprocal vectors of the cell that is given."], "caution": "Some of these results are doubtful; see the notes after them.", "structure": {"cell": {"a": 5.796, "b": 10.041, "c": 6.71, "beta": 106.09}, "sites": [["Pd", "2a", 0, 0, 0], ["P", "4c", 0.0541, 0.6668, 0.1678], ["S", "4c", 0.2357, 0.8402, 0.2465], ["S", "4c", 0.2389, 0.1591, 0.244], ["S", "4c", 0.2406, 0.0012, 0.7556]], "relaxed_in": "r²SCAN+rVV10", "starting_structure": "a calculated one from the Alexandria database"}, "values": {"electron_frohlich_coupling": 0.156, "electron_polaron_binding_meV": 5.5, "electron_polaron_mass_m_e": 0.67, "hole_frohlich_coupling": 0.201, "hole_polaron_binding_meV": 7.1, "hole_polaron_mass_m_e": 1.1, "mean_longitudinal_polar_phonon_meV": 36}, "ground_state": {"method": "r²SCAN+rVV10", "program": "dft", "energy_above_hull_meV_per_atom": 48, "magnetic_order": "none"}, "notes_on_the_results": {"notes": ["ε∞ is 10.94 and ε₀ is 12.3, and 1/ε∞ − 1/ε₀, as a mean over directions, is 0.00914. The longitudinal polar modes that screen most lie between 13 and 74 meV. One mean stands for them only roughly.", "Electrons, at a point near k = (0.33, 0.01, −0.24): the conductivity mass is 0.65, and α uses ⟨√m⟩² = 0.70. Summed over the polar modes, α is 0.16, and with a mean phonon of 36 meV the length √(ħ/2mω) is 12.4 Å. The polaron is bound by 5.5 meV, and its mass is 0.67. With the band's anisotropy, the coupling is taken to add to the polaron's mass as α = 0.17 would in a round band. Another valley at a point near k = (0.05, 0.62, −0.51), 0.07 eV further from the gap, is left out.", "Holes, at a point near k = (0.31, 1, 0.15): the conductivity mass is 1.0, and α uses ⟨√m⟩² = 1.2. Summed over the polar modes, α is 0.20, and with a mean phonon of 35 meV the length √(ħ/2mω) is 9.4 Å. The polaron is bound by 7.1 meV, and its mass is 1.1. With the band's anisotropy, the coupling is taken to add to the polaron's mass as α = 0.24 would in a round band. By direction and band, the masses run from about 0.70 to 5.2 or more, so one mass stands for them only roughly.", "With so narrow a calculated gap, ε∞ and a light band's mass can be far off, and the polarons' values with them.", "The remaining notes are on the crystal's structure and ground state.", "At its size, the gap in r²SCAN+rVV10 is typically 20 to 40% too narrow, by our tests, and can be under half the real one."]}, "run_times": {"this_property": ["r²SCAN+rVV10 finite-difference Γ-point phonons with their ground state (9 atoms, 108 k-points): 2.6 min on 16 vCPUs (Intel Xeon).", "r²SCAN DFPT permittivity and Born charges with their ground state (9 atoms, 108 k-points, further k-points of its own for the field's response): 36 s on 16 vCPUs (Intel Xeon).", "r²SCAN+rVV10 single point with band energies, 2 runs (9 atoms, 108 k-points): 17 s (bands at 197 k-points) and 18 s (bands at 393 k-points) on 16 vCPUs (Intel Xeon).", "r²SCAN+rVV10 single point with band energies, 8 runs (9 atoms, 108 k-points): from 9 s (bands at 1 k-point) to 15 s (bands at 10 k-points) on 4 vCPUs (Intel Xeon), summing to 97 s.", "Together these used 68 vCPU-minutes."]}}